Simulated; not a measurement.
{"material": "amorphous SiO₂/largely crystalline HfO₂ with an oxide layer of 75% In and 25% Ge", "family": "dipole layers between amorphous silica and largely crystalline hafnia", "design": {"dopant": "Ge", "codopant": "In", "share": 75}, "added_cations_1e14_per_cm2": {"Ge": 1.81, "In": 5.44}, "method": "Learned potentials made this structure. NEP89 quenched the two films, and PET-MAD relaxed them, and then, with every mass set to 25 u, melted the middle of the stack at 5000 K, held it at 3200 K for 4.5 ps, cooled it to 1400 K in 9 ps and then to 100 K, and relaxed it. r²SCAN at 500 eV (PAW, Γ point, dipole correction) then relaxed it for up to 12 steps, towards 0.12 eV/Å. Atoms tagged 0 stayed where the potentials put them, and those tagged 2 moved as one body. The undoped stacks' and crystalline oxides' values were calculated beforehand in the DFT code, with the same PAW files. A threshold shift is the vacuum step of a blank, which is the same stack with a layer of HfO₂, less this stack's.", "check_against_measurements": "This method missed its check: for six elements, differences between mean shifts were 0.32 V off, where 0.25 was allowed and predicting no change gives 0.44. That supports a large change's direction, and not its size. The other quantities are unchecked. No measured shift was compared for Ge. No measured shift was compared for In.", "limits": "There is no silicon channel, gate metal or fixed charge, and the layer was put at the interface by hand. The potentials have no explicit long-range electrostatics. PET-MAD's energies favour large dipoles more than r²SCAN's do, so it probably exaggerates differences between layers. The slab's free faces can set its gap. The melt's height is fixed by an assumed volume for each oxide, which the added thickness mostly repeats.", "note": "This is one small glass. Its step scatters from glass to glass by 0.6 to 1.2 V, depending on the layer, so only the mean of many is a prediction. A state's shares are as the DFT code divides it among the atoms, and another division would give other shares.", "zero_of_the_shifts": "The blank only adds HfO₂ to HfO₂, which should shift nothing, yet its vacuum step lies 0.26 ± 0.05 V from that of the stack with no layer, for an unknown cause. So the zero of these shifts is unsure by about that much, and those from the blank were mostly more negative than the measured ones. This layer's mean shift is negative from the blank and positive from the stack with no layer, so the calculation doesn't show which way it moves a threshold.", "threshold_shift_of_all_cells_V": {"mean": -0.143, "standard_error": 0.076, "cells": 127, "mean_from_the_stack_with_no_layer": 0.118}, "r2SCAN": {"vacuum_step_hafnia_less_silica_eV": -0.231, "slab_gap_eV": 2.598, "highest_filled_state_shares": {"Si": 0.0, "O": 0.96, "Hf": 0.04, "In": 0.0, "Ge": 0.0}, "lowest_empty_state_shares": {"Si": 0.02, "O": 0.55, "Hf": 0.06, "In": 0.34, "Ge": 0.03}, "threshold_shift_V": -1.611, "largest_force_left_eV_per_angstrom": 0.072, "dopants": {"Ge": {"effective_coordination_number": 3.99, "oxygen_bond_angstrom": 1.759, "share_of_its_oxygens_on_Si": 0.38, "share_of_its_oxygens_on_Hf": 0.38}, "In": {"effective_coordination_number": 4.54, "oxygen_bond_angstrom": 2.129, "share_of_its_oxygens_on_Si": 0.15, "share_of_its_oxygens_on_Hf": 0.75}}, "Si_O_Si_bridges": 41, "oxygens_on_one_Si": 14, "O_O_bonds": 0}, "structure_from_the_learned_potentials": {"cell_angstrom": [10.5, 10.5, 29.0], "elements": "Si O O O O Si Si O O O Si O Si O O Si Si O Si Si O O O O O O O Si O O Si O O O O O O O Si O Si Si O O Si O Si O O O O Si O O O O Si O O O Si O O Si O O Si O O Si Si Si O O O O Hf O O Hf Hf O O O O O Hf O O O O O Hf O O O Hf O O O O O O Hf O O Hf Hf Hf O O O O O Hf O O Hf Hf Hf O O Hf O O Hf O O O O Hf Hf O O Hf O Hf O Hf Hf O Hf Hf O O O In O Ge O O O O In In O Ge In O In O O O In O", "tags": "111110100100100011010101010011010011110010011010100100100001111001011011112111211211121112121122212211112122121221111112222221212122112222122222111111111111111111111", "positions_angstrom": [[9.34, 4.508, 11.584], [3.961, 7.75, 11.829], [1.333, 8.935, 11.813], [7.156, 9.189, 12.104], [8.71, 2.947, 14.877], [1.683, 9.349, 5.893], [9.183, 6.844, 9.567], [3.358, 4.165, 8.489], [4.925, 0.256, 5.651], [8.356, 8.102, 10.138], [9.61, 0.079, 6.077], [5.833, 0.377, 8.117], [4.812, 4.763, 14.117], [0.012, 7.313, 8.769], [5.95, 8.423, 5.321], [5.747, 9.278, 8.387], [7.529, 2.386, 9.985], [3.102, 3.512, 11.458], [7.364, 8.308, 6.165], [4.487, 2.592, 10.865], [2.105, 6.207, 7.736], [9.24, 0.597, 15.923], [8.967, 1.576, 5.899], [6.697, 0.496, 13.8], [4.511, 8.769, 7.442], [5.752, 8.987, 9.941], [7.072, 8.589, 7.749], [4.584, 9.181, 5.848], [7.579, 1.112, 11.061], [1.367, 1.23, 12.43], [1.116, 0.447, 8.198], [3.925, 5.822, 15.025], [8.209, 4.13, 6.59], [3.106, 8.949, 5.17], [6.279, 6.793, 11.133], [2.041, 5.643, 12.604], [5.942, 2.933, 10.091], [4.814, 1.86, 12.226], [8.014, 2.541, 6.821], [8.266, 6.064, 8.49], [6.908, 8.255, 10.829], [0.682, 6.831, 7.365], [0.907, 7.991, 6.286], [1.733, 2.178, 14.961], [2.88, 8.754, 12.396], [1.533, 2.036, 8.183], [7.592, 0.222, 12.467], [8.243, 2.182, 8.393], [1.496, 5.11, 10.067], [2.145, 10.183, 7.205], [6.48, 2.259, 6.414], [1.643, 0.02, 11.367], [10.131, 0.107, 7.635], [10.202, 5.732, 6.709], [9.552, 5.9, 10.808], [7.892, 6.78, 5.996], [8.597, 5.654, 6.94], [3.987, 2.076, 7.223], [8.492, 9.428, 5.758], [3.256, 10.289, 11.909], [1.767, 4.472, 11.539], [3.926, 6.073, 9.971], [8.482, 3.506, 10.662], [5.31, 1.259, 6.855], [0.48, 10.253, 5.199], [3.626, 1.808, 9.739], [3.064, 2.584, 8.421], [1.243, 0.095, 9.806], [1.103, 5.062, 15.542], [2.675, 5.5, 9.056], [4.716, 6.406, 11.365], [7.432, 9.754, 18.828], [4.044, 3.353, 14.334], [8.947, 6.326, 18.271], [2.006, 9.287, 22.016], [2.778, 8.382, 13.957], [5.998, 9.904, 15.358], [0.033, 2.735, 19.807], [9.004, 9.287, 22.015], [2.181, 9.096, 18.958], [10.455, 6.359, 16.777], [3.756, 8.96, 23.829], [3.756, 4.961, 20.176], [0.182, 5.587, 20.266], [0.392, 9.192, 20.062], [2.001, 1.314, 21.815], [4.087, 6.849, 16.992], [0.75, 10.028, 14.751], [7.572, 8.535, 14.939], [5.505, 4.035, 22.015], [6.328, 0.131, 19.538], [9.006, 4.038, 22.018], [1.951, 6.446, 14.385], [8.591, 4.934, 12.949], [3.754, 1.268, 23.769], [0.254, 6.52, 23.779], [3.756, 10.399, 22.298], [0.111, 7.185, 14.639], [7.255, 6.518, 23.774], [2.006, 4.038, 22.013], [8.771, 0.188, 18.445], [7.96, 8.461, 19.629], [1.077, 10.081, 17.453], [5.612, 4.684, 19.294], [0.257, 3.709, 23.828], [5.917, 6.121, 17.751], [5.504, 7.814, 23.405], [0.254, 10.401, 22.299], [7.339, 7.317, 16.691], [7.253, 3.709, 23.83], [8.364, 3.481, 17.784], [0.254, 8.962, 23.828], [9.002, 1.315, 21.818], [6.914, 9.176, 17.389], [3.307, 1.655, 13.555], [5.393, 7.936, 15.882], [5.468, 2.94, 18.648], [9.337, 4.198, 19.266], [9.686, 7.522, 19.915], [9.004, 7.815, 23.405], [9.006, 6.566, 21.821], [3.756, 6.518, 23.777], [5.504, 2.563, 23.404], [5.502, 1.314, 21.818], [0.254, 1.268, 23.771], [2.082, 5.738, 19.279], [7.253, 8.96, 23.829], [3.326, 7.407, 18.898], [5.502, 6.562, 21.821], [0.639, 4.702, 17.984], [9.005, 2.563, 23.404], [2.004, 7.816, 23.408], [0.841, 7.306, 18.492], [3.197, 0.102, 19.91], [0.255, 5.153, 22.306], [5.506, 9.285, 22.013], [3.756, 5.152, 22.303], [7.255, 1.267, 23.775], [2.431, 9.58, 15.716], [7.255, 5.15, 22.303], [2.003, 6.566, 21.824], [2.005, 2.563, 23.401], [7.256, 10.401, 22.301], [3.754, 3.709, 23.829], [0.304, 3.819, 11.918], [3.601, 9.722, 17.405], [10.403, 1.465, 14.211], [3.194, 5.122, 17.608], [8.104, 4.567, 14.568], [4.815, 5.294, 12.554], [8.554, 5.813, 15.752], [9.154, 0.129, 13.019], [3.962, 0.137, 14.745], [4.708, 0.996, 18.417], [7.808, 1.994, 16.644], [2.785, 2.144, 18.003], [9.838, 10.034, 17.2], [9.515, 8.892, 14.32], [7.418, 4.814, 20.143], [2.074, 3.535, 16.621], [9.456, 8.355, 16.767], [6.031, 0.991, 16.573], [6.344, 4.673, 14.679], [1.834, 1.887, 19.79], [2.258, 7.593, 16.263]]}, "structure_after_r2SCAN": {"cell_angstrom": [10.5, 10.5, 29.0], "elements": "Si O O O O Si Si O O O Si O Si O O Si Si O Si Si O O O O O O O Si O O Si O O O O O O O Si O Si Si O O Si O Si O O O O Si O O O O Si O O O Si O O Si O O Si O O Si Si Si O O O O Hf O O Hf Hf O O O O O Hf O O O O O Hf O O O Hf O O O O O O Hf O O Hf Hf Hf O O O O O Hf O O Hf Hf Hf O O Hf O O Hf O O O O Hf Hf O O Hf O Hf O Hf Hf O Hf Hf O O O In O Ge O O O O In In O Ge In O In O O O In O", "tags": "111110100100100011010101010011010011110010011010100100100001111001011011112111211211121112121122212211112122121221111112222221212122112222122222111111111111111111111", "positions_angstrom": [[9.302, 4.536, 11.544], [4.061, 7.775, 11.828], [1.406, 8.914, 11.722], [7.131, 9.212, 12.069], [8.595, 3.012, 14.63], [1.683, 9.349, 5.893], [9.18, 6.857, 9.556], [3.358, 4.165, 8.489], [4.925, 0.256, 5.651], [8.362, 8.117, 10.132], [9.61, 0.079, 6.077], [5.833, 0.377, 8.117], [4.764, 4.847, 14.076], [0.012, 7.313, 8.769], [5.95, 8.423, 5.321], [5.747, 9.278, 8.387], [7.503, 2.411, 9.948], [3.037, 3.451, 11.469], [7.364, 8.308, 6.165], [4.492, 2.614, 10.85], [2.105, 6.207, 7.736], [9.235, 0.8, 15.815], [8.967, 1.576, 5.899], [6.67, 0.573, 13.716], [4.511, 8.769, 7.442], [5.743, 8.978, 9.933], [7.072, 8.589, 7.749], [4.584, 9.181, 5.848], [7.509, 1.116, 10.969], [1.345, 1.23, 12.338], [1.116, 0.447, 8.198], [3.866, 5.968, 14.852], [8.209, 4.13, 6.59], [3.106, 8.949, 5.17], [6.3, 6.775, 11.074], [2.079, 5.7, 12.398], [5.924, 2.985, 10.048], [4.84, 1.937, 12.229], [8.014, 2.541, 6.821], [8.266, 6.064, 8.49], [6.907, 8.253, 10.814], [0.682, 6.831, 7.365], [0.907, 7.991, 6.286], [1.67, 2.284, 14.785], [2.954, 8.791, 12.312], [1.533, 2.036, 8.183], [7.549, 0.265, 12.39], [8.243, 2.182, 8.393], [1.462, 5.008, 9.978], [2.145, 10.183, 7.205], [6.48, 2.259, 6.414], [1.661, 0.014, 11.317], [10.131, 0.107, 7.635], [10.202, 5.732, 6.709], [9.591, 5.908, 10.767], [7.892, 6.78, 5.996], [8.597, 5.654, 6.94], [3.987, 2.076, 7.223], [8.492, 9.428, 5.758], [3.29, 10.326, 11.809], [1.721, 4.447, 11.48], [3.895, 6.103, 9.965], [8.48, 3.508, 10.622], [5.31, 1.259, 6.855], [0.48, 10.253, 5.199], [3.635, 1.809, 9.733], [3.064, 2.584, 8.421], [1.23, 0.069, 9.772], [1.044, 5.113, 15.268], [2.675, 5.5, 9.056], [4.737, 6.4, 11.336], [7.434, 9.832, 18.607], [3.984, 3.445, 14.355], [8.924, 6.474, 18.006], [1.971, 9.323, 21.701], [2.799, 8.461, 13.87], [5.949, 9.952, 15.249], [-0.015, 2.78, 19.412], [8.969, 9.323, 21.7], [2.133, 9.125, 18.866], [10.494, 6.504, 16.54], [3.721, 8.996, 23.514], [3.699, 4.95, 19.904], [0.113, 5.64, 19.979], [0.307, 9.324, 19.848], [1.966, 1.35, 21.5], [3.99, 7.141, 16.862], [0.659, 10.105, 14.635], [7.532, 8.62, 14.781], [5.47, 4.071, 21.7], [6.384, 0.245, 19.357], [8.971, 4.075, 21.703], [1.889, 6.508, 14.171], [8.454, 5.03, 12.812], [3.719, 1.304, 23.454], [0.219, 6.556, 23.465], [3.721, 10.436, 21.983], [0.05, 7.238, 14.3], [7.22, 6.555, 23.459], [1.971, 4.074, 21.698], [8.787, 0.23, 18.28], [7.874, 8.502, 19.389], [1.107, 10.235, 17.329], [5.585, 4.892, 19.073], [0.222, 3.745, 23.513], [5.83, 6.334, 17.582], [5.47, 7.85, 23.09], [0.219, 10.438, 21.984], [7.306, 7.378, 16.503], [7.218, 3.745, 23.515], [8.35, 3.677, 17.399], [0.219, 8.998, 23.513], [8.968, 1.351, 21.503], [6.89, 9.282, 17.168], [3.253, 1.755, 13.481], [5.366, 8.001, 15.644], [5.594, 3.166, 18.35], [9.312, 4.286, 18.936], [9.619, 7.601, 19.677], [8.969, 7.851, 23.091], [8.971, 6.602, 21.506], [3.721, 6.554, 23.462], [5.469, 2.599, 23.089], [5.467, 1.35, 21.504], [0.219, 1.304, 23.456], [2.037, 5.804, 19.08], [7.218, 8.996, 23.514], [3.267, 7.454, 18.878], [5.468, 6.598, 21.506], [0.606, 4.83, 17.705], [8.97, 2.599, 23.089], [1.969, 7.852, 23.094], [0.812, 7.423, 18.333], [3.252, 0.209, 19.596], [0.22, 5.19, 21.991], [5.471, 9.321, 21.698], [3.721, 5.188, 21.989], [7.22, 1.303, 23.461], [2.336, 9.622, 15.564], [7.22, 5.186, 21.988], [1.968, 6.602, 21.509], [1.97, 2.599, 23.086], [7.221, 10.437, 21.987], [3.72, 3.745, 23.514], [0.255, 3.848, 11.938], [3.544, 9.309, 17.179], [10.335, 1.56, 14.078], [3.144, 5.324, 17.383], [8.043, 4.661, 14.448], [4.826, 5.241, 12.467], [8.548, 5.951, 15.536], [9.122, 0.204, 12.882], [3.865, 0.237, 14.674], [4.808, 1.27, 18.372], [7.68, 2.12, 16.423], [2.883, 2.274, 17.762], [9.867, 10.174, 17.01], [9.46, 8.941, 14.148], [7.416, 4.948, 19.847], [2.165, 3.694, 16.358], [9.513, 8.506, 16.511], [5.928, 1.075, 16.459], [6.289, 4.783, 14.658], [1.783, 1.933, 19.458], [2.007, 7.582, 16.062]]}, "run_times": ["melt and quench of 2 cells with the learned potential PET-MAD, 64 runs (165 atoms): 2,403 to 6,592 s each on 4 vCPUs (AMD EPYC, Intel Xeon).", "r²SCAN relaxation, 128 runs (165 atoms): 144 to 1,420 s each on 16 vCPUs (AMD EPYC, Intel Xeon).", "HSE06 single point, 4 runs (165 atoms): 436 to 690 s each on 16 vCPUs (AMD EPYC, Intel Xeon)."]}